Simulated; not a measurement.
{"formula": "MoS2", "space_group": "P6_3/mmc", "property": "point defect", "of": {"defect": "interstitial H"}, "method": {"name": "r²SCAN+rVV10 supercell at one k-point, searched from several starting structures in PBEsol, corrected for its size, and set against HSE06's band edges", "program": "VASP 6.6.1, with our DFT code for the band edges and the permittivity, and pydefect 0.10.1 for the correction", "known_error": "This sort of defect wasn't checked systematically, but donors' levels deeper than 0.1 eV were 0.4 eV from measured ones on average, and anion vacancies' 0.6 eV; formation energies were 0.5 eV off for Schottky and Frenkel pairs, nearly all in halides, and a like calculation of neutral oxygen vacancies was 0.8 eV off."}, "notes": ["Charges from +1 to −1 were calculated, in a supercell of 54 atoms whose images lie 9.5 Å apart. There, at one mean-value k-point, away from Γ, VASP relaxed ten defect structures with PBEsol, and then, with r²SCAN+rVV10, the best at each charge that the defect held. A relaxation stops, often at its first step in the second functional, once it is predicted to gain under 4 meV more in the first or 8 meV in the second, and that gain is counted. One that runs out of steps may have up to 50 meV left. The size correction (after Kumagai and Oba) uses a static permittivity of 4.2 to 13.5 by axis.", "H₂ is taken as no richer than at 1000 K and 1 bar, and all else is at 0 K. Steam and hydrogen's other gaseous compounds are counted only as solids at 0 K, so in a crystal that hydrogen reduces easily the true formation energy is higher.", "The remaining notes are on the crystal's structure and ground state.", "A crystal with this formula and space group has been made, but this one began from another, predicted structure, and needn't have the same arrangement of atoms.", "The gap in r²SCAN+rVV10 is typically 20 to 30% too narrow, by our tests."], "caution": "Some of these results are doubtful; see the notes after them.", "structure": {"cell": {"a": 3.171, "c": 13.567}, "sites": [["Mo", "2c", "1/3", "2/3", 0.25], ["S", "4e", 0, 0, 0.1353]], "relaxed_in": "r²SCAN+rVV10", "starting_structure": "a calculated one from the Alexandria database"}, "values": {"host_band_gap_eV": 1.75, "stable_charges": [1, 0, -1], "transition_levels": [{"charges": "+1/0", "above_valence_band_eV": 1.27, "below_conduction_band_eV": 0.47}, {"charges": "0/-1", "above_valence_band_eV": 1.42, "below_conduction_band_eV": 0.33}], "formation_energy_with_fermi_level_at_valence_band_top_eV": {"+1": 0.95, "0": 2.22, "-1": 3.64}, "formation_energy_with_fermi_level_in_mid_gap_eV": 1.82, "growth_for_these_energies": {"favours_the_defect": "most", "chemical_potentials_from_elements_at_0_K_eV": {"H": -0.71}, "in_equilibrium_with": ["H₂ gas at 1000 K and 1 bar"]}, "unpaired_electrons": {"+1": 0, "0": 1, "-1": 0}, "capture_of_a_carrier": {"charge_before": 0, "captures": "hole", "zero_phonon_line_eV": 1.27, "relaxation_energy_eV": 0.73, "mean_phonon_energy_meV": null, "huang_rhys_factor": null, "classical_barrier_to_nonradiative_capture_eV": null, "emission_peak_if_radiative_eV": 0.54, "emission_width_at_300_K_eV": 0.49}}, "ground_state": {"method": "r²SCAN+rVV10", "program": "our DFT code", "energy_above_hull_meV_per_atom": 24, "magnetic_order": "none"}, "notes_on_the_results": {"notes": ["The perfect crystal gains by a distortion that a defect or a carrier set off in another calculation, so it is probably unstable at 0 K, and these numbers are for the undistorted form.", "Aligned by the mean electrostatic potential, HSE06's valence-band top lies 0.28 eV below r²SCAN+rVV10's, and its conduction-band bottom 0.12 eV above r²SCAN+rVV10's, whose gap is 1.34 eV with the supercell's settings. Unless it is said below, a deep level stays put while those edges move, so its depth changes by that edge's shift.", "At a charge of +1, it has 1 S at 1.43 Å. At a charge of 0, with one unpaired electron and 71% of the atoms' spin on one Mo, it has 1 S at 1.39 Å. At a charge of −1, it has 1 S at 1.43 Å.", "At a charge of 0 the defect can capture a hole from the valence-band top, which frees 1.27 eV. The atoms then rearrange, by 4.1 amu^½ Å in mass-weighted distance, and give 0.73 eV to phonons, so the emission peaks at 0.54 eV. Of that relaxation, 0.02 eV is the correction for the cell's size, mostly for the ions' polarisation beyond it. The motion and its forces are only those within the cell. An atom moves by 1.5 Å or more, so that distance is too long if a like site lies nearer. By the forces that set off that motion, the phonons' mean energy is 35 meV, and so the Huang–Rhys factor is 21. That makes the band 0.37 eV wide at half its height in the cold, and 0.49 eV at 300 K. The two states' parabolas cross 0.10 eV up, which is the classical barrier to capture without light. Any error in HSE06's gap passes into these energies. One pair of parabolas doesn't describe so long a move, so the phonons' energy, the Huang–Rhys factor and the barrier can't be trusted. In our tests in GaN, this method's emission peaks were 0.15 to 0.9 eV too low.", "H is bonded at −1 as it is at +1, so it isn't a hydride there, and the two electrons are on the host.", "The charge 0 is stable by only 0.07 eV, which is within this method's error, so it may not be stable at all. Only the nearest neighbours are listed, so longer bonds may be left out.", "The remaining notes are on the crystal's structure and ground state.", "The crystal lies 24 meV per atom above another structure of this formula, a measured one (COD 1531960) in space group P6_3/mmc too but with its atoms arranged differently."]}, "run_times": {"this_property": ["Our DFT code, r²SCAN single point, 2 runs (6 atoms): 5 s (98 k-points) and 6 s (432 k-points) on 4 vCPUs (AMD EPYC).", "Our DFT code, r²SCAN single point with band energies, 4 runs (6 atoms): from 4 s (98 k-points, bands at 16 k-points) to 6 s (98 k-points, bands at 67 k-points) on 4 vCPUs (AMD EPYC), summing to 20 s.", "Our DFT code, HSE06 single point with band energies (6 atoms, 162 k-points, bands at 1 k-point): 23 s on 16 vCPUs (AMD EPYC).", "Our DFT code, r²SCAN DFPT Γ-point phonons, permittivity and Born charges with their ground state (6 atoms, 162 k-points, further k-points of its own for the field's response): 35 s on 4 vCPUs (AMD EPYC).", "pydefect, finite-size charge corrections, 13 runs: 2 to 4 s each on 4 vCPUs (AMD EPYC), summing to 38 s.", "Its runs, timed or not, include those on the perfect crystal, and any on an element, but not those behind its hull of competing phases."]}}